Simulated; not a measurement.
{"formula": "Pd5Ag4Au", "space_group": "P4/mmm", "property": "electric field gradients and quadrupole couplings", "method": {"name": "r²SCAN", "program": "our DFT code", "known_error": "These runs use's own PAW data, which differ from the ground state's."}, "notes": ["The gradients are for atoms at rest. Vzz is the tensor's principal value of largest size. A coupling is the size of eQVzz/h, for the isotope's tabulated quadrupole moment Q (Stone, IAEA, INDC(NDS)-0833, 2021). A site's number counts its element's sites in the structure's order.", "Spin–orbit coupling is left out, which can move the gradients at and beside Au. In our tests it moved some heavy elements' by next to nothing, and Bi's in Bi₂Se₃ by over half."], "structure": {"cell": {"a": 2.824, "c": 20.099}, "sites": [["Pd", "1a", 0, 0, 0], ["Pd", "2g", 0, 0, 0.1997], ["Pd", "2g", 0, 0, 0.3994], ["Ag", "2h", 0.5, 0.5, 0.0999], ["Ag", "2h", 0.5, 0.5, 0.2996], ["Au", "1d", 0.5, 0.5, 0.5]], "relaxed_in": "r²SCAN", "starting_structure": "a calculated one from the Alexandria database"}, "values": {"sites": {"Pd1": {"Vzz_1e21_V_per_m2": -1.95, "asymmetry": 0.0, "isotope": "105Pd", "quadrupole_coupling_size_MHz": 31.2, "highest_NQR_line_MHz": 9.36}, "Pd2": {"Vzz_1e21_V_per_m2": -2.0, "asymmetry": 0.0, "isotope": "105Pd", "quadrupole_coupling_size_MHz": 31.9, "highest_NQR_line_MHz": 9.56}, "Pd3": {"Vzz_1e21_V_per_m2": -2.28, "asymmetry": 0.0, "isotope": "105Pd", "quadrupole_coupling_size_MHz": 36.4, "highest_NQR_line_MHz": 10.9}, "Ag1": {"Vzz_1e21_V_per_m2": -1.75, "asymmetry": 0.0}, "Ag2": {"Vzz_1e21_V_per_m2": -1.65, "asymmetry": 0.0}, "Au": {"Vzz_1e21_V_per_m2": -1.05, "asymmetry": 0.0, "Vzz_axis": "along c", "isotope": "197Au", "quadrupole_coupling_size_MHz": 13.9, "highest_NQR_line_MHz": 6.93}}}, "ground_state": {"method": "r²SCAN", "program": "our DFT code", "energy_above_hull_meV_per_atom": 20, "magnetic_order": "none"}, "notes_on_the_results": {"notes": ["By Löwdin's projections in our DFT code, Au's d orbitals hold 9.73 electrons, and dxy + dx²−y² − (dxz + dyz)/2 − dz² is −0.01, with z along the axis of Vzz. These counts move charge from anions to cations, so they compare only between sites with like neighbours, and to about 0.03 electron. A positive imbalance makes Vzz more positive, but uneven p orbitals, which aren't counted, often outweigh it.", "The gradient at Pd1, Pd2 and Pd3 is what is left of large parts that cancel. In our repeats of gradients over 0.3 × 10²¹ V/m² that passed our other checks, our DFT code's and VASP's sizes differed by over a quarter at 3 of 36 sites of Pd.", "The gradient at Au is less sure than the known error says. Those of linear gold(I) were 11 to 38% too small, and those of square-planar gold(III) up to 1.9 mm/s off, most of all where the measured one is near zero.", "At Pd1, Pd2, Pd3, Ag1 and Ag2, a coarser mesh of k-points may change the gradient by up to a quarter, or by 0.04 × 10²¹ V/m² where it is small."]}, "run_times": {"this_property": ["Our DFT code, r²SCAN single point with electric field gradients (10 atoms, 2,646 k-points): 68 s on 4 vCPUs (Intel Xeon).", "Our DFT code, r²SCAN single point with electric field gradients on a coarser k-mesh as a check (10 atoms, 1,156 k-points): 42 s on 4 vCPUs (Intel Xeon).", "Our DFT code, r²SCAN single point (10 atoms, 576 k-points): 36 s on 4 vCPUs (AMD EPYC).", "Together these used 9.7 vCPU-minutes."]}}